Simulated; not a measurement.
{"formula": "Sc2Pt9In", "space_group": "P4/mmm", "property": "relaxed structure and formation energy", "method": {"name": "r²SCAN", "program": "our DFT code", "known_error": "On alloys and other crystals with few anions or none in our tests, it missed measured formation enthalpies by 0.05 eV per atom and volumes by 1.5% on average. Its competing phases and elements may have used any of our builds. Put on one zero, their energies agreed within 0.13 meV per atom in nine of ten, but about one magnetic run in fifty ended in another state."}, "notes": ["A learned potential took the relaxation's first steps, and DFT finished it. No distortion of lower symmetry was looked for, except any that an order of spins or orbitals brings, so the crystal may be unstable against one.", "The values with spin–orbit coupling rest on a further run, with no atom moved. All the others leave it out. In our tests on six compounds, our DFT code and VASP differed by 0.01 eV per atom on average in the coupling's effect on the formation energy.", "The hull is built from a list of measured and predicted phases of these elements, in the same method. Most of those were relaxed by a learned potential and then loosely by DFT, which in a few left the potential's cell as it was.", "In our tests the cohesive energies of 22 transition metals missed by 0.4 eV per atom on average, and a compound carries its elements' errors in proportion.", "The states at the Fermi level are averaged over about 0.1 eV.", "A label such as Pt1 counts that element's sites, in the structure's order.", "The formation energy is relative to hcp Sc (ferromagnetic in r²SCAN, unlike the real metal; the moments lower that metal by about 40 meV per Sc atom), fcc Pt and tetragonal In.", "Our list of phases has no other structure of this formula, so none was compared."], "structure": {"cell": {"a": 3.989, "c": 11.984}, "sites": [["Sc", "2g", 0, 0, 0.3335], ["Pt", "1c", 0.5, 0.5, 0], ["Pt", "2e", 0, 0.5, 0.5], ["Pt", "2h", 0.5, 0.5, 0.3345], ["Pt", "4i", 0, 0.5, 0.1704], ["In", "1a", 0, 0, 0]], "relaxed_in": "r²SCAN", "before_relaxation": {"source": "a calculated one from the Alexandria database", "space_group": "P4/mmm", "cell": {"a": 4.018, "c": 12.084}, "sites": [["Sc", "2g", 0, 0, 0.3344], ["Pt", "1c", 0.5, 0.5, 0], ["Pt", "2e", 0, 0.5, 0.5], ["Pt", "2h", 0.5, 0.5, 0.3349], ["Pt", "4i", 0, 0.5, 0.1713], ["In", "1a", 0, 0, 0]]}}, "values": {"formation_energy_eV_per_atom": -0.899, "energy_above_hull_meV_per_atom": 3, "cohesive_energy_eV_per_atom": 6.03, "band_gap_eV": 0.0, "states_at_fermi_level_per_eV_per_atom": 0.73, "unenhanced_sommerfeld_coefficient_mJ_per_K2_per_mol_of_atoms": 1.73, "density_g_per_cm3": 17.07, "volume_Å3_per_atom": 15.89, "magnetic_order": "none", "formation_energy_with_spin_orbit_eV_per_atom": -0.865, "band_gap_with_spin_orbit_eV": 0.0, "states_at_fermi_level_with_spin_orbit_per_eV_per_atom": 0.72, "dimensions_of_bonding": 3, "is_polar": false, "nearest_neighbours_Å": {"Sc–Pt": 2.79, "Pt–Pt": 2.8, "Pt–In": 2.82}, "neighbours": {"Sc": "12 Pt (4 at 2.79 and 8 at 2.82 Å) [cuboctahedron]", "Pt1": "4 In at 2.82 Å and 8 Pt at 2.85 Å [cuboctahedron]", "Pt2": "8 Pt (4 at 2.81 and 4 at 2.82 Å) and 4 Sc at 2.82 Å [cuboctahedron]", "Pt3": "8 Pt (4 at 2.80 and 4 at 2.81 Å) and 4 Sc at 2.82 Å [cuboctahedron]", "Pt4": "2 Sc at 2.79 Å, 8 Pt (2 at 2.80, 4 at 2.82 and 2 at 2.85 Å) and 2 In at 2.85 Å [cuboctahedron]", "In": "12 Pt (4 at 2.82 and 8 at 2.85 Å) [cuboctahedron]"}, "shortest_distances_of_other_pairs_Å": {"Sc–Sc": 3.99, "In–In": 3.99, "Sc–In": 4.0}, "lowest_mixture_of_other_formulas": [{"formula": "ScPt6In", "space_group": "P4/mmm", "share_of_atoms": 0.667, "formation_energy_eV_per_atom": -0.793, "structure_is_from": "Alexandria"}, {"formula": "ScPt3", "space_group": "Pm-3m", "share_of_atoms": 0.333, "formation_energy_eV_per_atom": -1.119, "structure_is_from": "the Materials Project"}], "energy_above_that_mixture_meV_per_atom": 3}, "notes_on_the_results": {"notes": ["The relaxed crystal is itself among the listed phases, one from Alexandria.", "No lower state came from starting with parallel or opposed spins."]}, "run_times": {"relaxation_and_ground_state": ["The learned potential PET-MAD, first guess at the structure, which DFT may not use (12 atoms): 15 s on 4 vCPUs (AMD EPYC).", "Our DFT code, r²SCAN single point, 12 runs (12 atoms): from 10 s (243 k-points, light settings) to 20 s (243 k-points, spin-polarised, light settings) on 4 vCPUs (AMD EPYC), summing to 3.5 min.", "Our DFT code, r²SCAN single point, 2 runs (12 atoms, 243 k-points, spin-polarised, light settings): 16 to 19 s each on 16 vCPUs (AMD EPYC).", "Our DFT code, r²SCAN relaxation (12 atoms, 196 k-points, 4 steps): 10 s on 16 vCPUs (AMD EPYC).", "Our DFT code, r²SCAN single point with band energies (12 atoms, 256 k-points, bands at 126 k-points): 12 s on 16 vCPUs (AMD EPYC).", "Our DFT code, r²SCAN single point with density of states (12 atoms, 150 k-points, 1,200-point k-mesh for the density of states): 12 s on 16 vCPUs (Intel Xeon).", "Our DFT code, r²SCAN+SOC single point with density of states (12 atoms, 150 k-points, 1,200-point k-mesh for the density of states): 26 s on 16 vCPUs (AMD EPYC).", "Together these used 40 vCPU-minutes."]}}